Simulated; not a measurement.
{"formula": "Na3PtO4", "space_group": "P2/c", "property": "electric field gradients and quadrupole couplings", "method": {"name": "r²SCAN", "program": "dft", "known_error": "In our tests on 74 crystals, none a known magnet or with a U, 83 quadrupole couplings lay typically 10% from the measured ones, but small ones can be far off, and in four salts with nearly degenerate d orbitals Fe's Mössbauer splittings were mostly 1.6 to 3 times too large."}, "notes": ["The gradients are for atoms at rest. Vzz is the tensor's principal value of largest size. A coupling is the size of eQVzz/h, for the isotope's tabulated quadrupole moment Q (Stone, IAEA, INDC(NDS)-0833, 2021). A site's number counts its element's sites in the structure's order.", "Spin–orbit coupling is left out, which can move the gradients at and beside Pt. In our tests it moved some heavy elements' by next to nothing, and Bi's in Bi₂Se₃ by over half.", "The gradients are those of the magnetic state, whose order, uneven filling of the orbitals or slight distortion can give a site a gradient or an asymmetry that the structure's symmetry forbids. Where it makes a site's atoms differ, the largest is given. An NQR line leaves out the hyperfine field of that order, which would split it.", "The remaining notes are on the crystal's structure and ground state.", "The ground state's band edges weren't searched for again with spin–orbit coupling, so its gap with that may be too wide. The ground state's two gaps alone don't show whether spin–orbit coupling has inverted the bands.", "r²SCAN can choose the wrong magnetic order, or give one to a crystal that really has none."], "caution": "The crystal's structure or ground state is in some doubt; see the notes after the results.", "values": {"sites": {"Na1": {"Vzz_1e21_V_per_m2": -2.37, "asymmetry": 0.08, "Vzz_axis": "towards a neighbouring O", "isotope": "23Na", "quadrupole_coupling_size_MHz": 5.96, "highest_NQR_line_MHz": 2.99}, "Na2": {"Vzz_1e21_V_per_m2": 1.79, "asymmetry": 0.75, "Vzz_axis": "at 84° to its shortest bond (to O)", "isotope": "23Na", "quadrupole_coupling_size_MHz": 4.49, "highest_NQR_line_MHz": 2.45}, "Na3": {"Vzz_1e21_V_per_m2": 0.8, "asymmetry": 0.08, "Vzz_axis": "at 55° to its shortest bond (to O)", "isotope": "23Na", "quadrupole_coupling_size_MHz": 2.02, "highest_NQR_line_MHz": 1.01}, "Pt": {"Vzz_1e21_V_per_m2": null}, "O1": {"Vzz_1e21_V_per_m2": 13.3, "asymmetry": 0.67, "isotope": "17O", "quadrupole_coupling_size_MHz": 8.26, "highest_NQR_line_MHz": 2.31}, "O2": {"Vzz_1e21_V_per_m2": -12.1, "asymmetry": 0.66, "isotope": "17O", "quadrupole_coupling_size_MHz": 7.5, "highest_NQR_line_MHz": 2.1}}}, "structure": {"cell": {"a": 5.626, "b": 6.41, "c": 5.473, "beta": 109.66}, "sites": [["Na", "2e", 0, 0.1163, 0.25], ["Na", "2e", 0, 0.6176, 0.25], ["Na", "2f", 0.5, 0.8859, 0.25], ["Pt", "2f", 0.5, 0.3796, 0.25], ["O", "4g", 0.2768, 0.1695, 0.0329], ["O", "4g", 0.3008, 0.3926, 0.5022]], "relaxed_in": "r²SCAN", "starting_structure": "a calculated one from the Alexandria database"}, "ground_state": {"method": "r²SCAN", "program": "dft", "energy_above_hull_meV_per_atom": 8, "magnetic_order": "antiferromagnetic"}, "notes_on_the_results": {"notes": ["In 10²¹ V/m², Vzz comes out as −14.6 (asymmetry 0.01) at Pt. That isn't given as a value, since it's what is left of large parts that cancel, on which our codes have disagreed.", "The remaining notes are on the crystal's structure and ground state.", "In r²SCAN, a gap as narrow as this crystal's is often half the real one, or less."]}, "run_times": {"this_property": ["r²SCAN single point with electric field gradients (32 atoms, 240 k-points, spin-polarised): 84 s on 16 vCPUs (Intel Xeon)."]}}